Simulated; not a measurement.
{"formula": "Ca2AlTaO6", "space_group": "P2_1/c", "property": "relaxed structure and ground state", "method": {"name": "revPBE+D3", "program": "dft", "in_general": "The crystal is relaxed with density functional theory in a plane-wave PAW code, using revPBE+D3, with spin. That is revPBE, a GGA functional, with the D3(BJ) correction for dispersion forces. DFT starts from a learned potential's guess (PET-MAD or PET-OMat) where that lies near the starting structure, and from the starting structure too where the guess goes far. A few collinear magnetic orders are tried wherever a moment survives, and the relaxation keeps the starting symmetry unless such an order lowers it. All this is at 0 K, for perfectly ordered crystals, without zero-point energy, spin–orbit coupling or a Hubbard U."}, "structure": {"cell": {"a": 5.366, "b": 5.436, "c": 9.313, "beta": 125.05}, "sites": [["Ca", "4e", 0.2412, 0.0372, 0.7489], ["Al", "2a", 0, 0, 0], ["Ta", "2d", 0.5, 0, 0.5], ["O", "4e", 0.1671, 0.2158, 0.4613], ["O", "4e", 0.2451, 0.7072, 0.4606], ["O", "4e", 0.32, 0.017, 0.245]], "relaxed_in": "revPBE+D3", "starting_structure": "a calculated one from the Open Quantum Materials Database", "before_relaxation": {"space_group": "P2_1/c", "cell": {"a": 5.363, "b": 5.422, "c": 9.299, "beta": 125.05}, "sites": [["Ca", "4e", 0.2402, 0.0368, 0.7486], ["Al", "2a", 0, 0, 0], ["Ta", "2d", 0.5, 0, 0.5], ["O", "4e", 0.1678, 0.2178, 0.4607], ["O", "4e", 0.2423, 0.7085, 0.4599], ["O", "4e", 0.3206, 0.0173, 0.2447]]}}, "values": {"volume_Å3_per_atom": 11.12, "density_g_per_cm3": 5.74, "formation_energy_eV_per_atom": -3.087, "band_gap_eV": 4.34, "least_direct_gap_eV": 4.43, "magnetic_order": "none"}, "notes_on_the_results": {"notes": ["Relaxed Ca₂AlTaO₆: space group P2_1/c, 20 atoms in the primitive cell, 11.12 Å³ per atom, 5.74 g/cm³", "Neighbours: Ca has 10 O (8 at 2.34 to 2.68 and 2 at 3.04 to 3.06 Å) [2 more O at 3.24 to 3.25 Å]. Al has 6 O (2 at 1.91 and 4 at 1.92 Å) [AlO₆ octahedron]. Ta has 6 O at 1.99 Å [TaO₆ octahedron]. O1 has 1 Al at 1.92 Å, 1 Ta at 1.99 Å (Al–O–Ta 155°) and 3 Ca (1 at 2.37, 1 at 2.60 and 1 at 2.66 Å). O2 has 1 Al at 1.92 Å, 1 Ta at 1.99 Å (Al–O–Ta 155°) and 3 Ca (1 at 2.37, 1 at 2.59 and 1 at 2.68 Å). O3 has 1 Al at 1.91 Å, 1 Ta at 1.99 Å (Al–O–Ta 156°) and 4 Ca (2 at 2.34 to 2.46 and 2 at 3.04 to 3.06 Å). The shortest Ca–Al distance is 3.15 Å, Ca–Ta 3.16 Å, Ca–Ca 3.76 Å and Al–Ta 3.81 Å.", "Formation energy: −3.087 eV per atom, from fcc Ca (space group Fm-3m), fcc Al (space group Fm-3m), bcc Ta (space group Im-3m) and O₂ molecules.", "Magnetism: no moments survive from a start with parallel spins.", "Band gap (revPBE+D3): 4.34 eV, indirect, from a point near k = (0.4, 0.33, −0.4) to Γ. The least direct gap is 4.43 eV, at a point near k = (0.06, 0, −0.01). Here k is in the reciprocal axes of the conventional cell."]}, "run_times": {"this_calculation": ["revPBE+D3 single point, 2 runs (20 atoms): 19 s (36 k-points, spin-polarised) and 26 s (200 k-points) on 4 vCPUs (Intel Xeon).", "revPBE+D3 relaxation (20 atoms, 36 k-points, 5 steps): 14 s on 4 vCPUs (Intel Xeon).", "revPBE+D3 single point with band energies (20 atoms, 36 k-points, bands at 97 k-points): 6 s on 16 vCPUs (AMD EPYC).", "revPBE+D3 single point with band energies, 2 runs (20 atoms, 36 k-points): 10 s (bands at 10 k-points) and 17 s (bands at 40 k-points) on 4 vCPUs (Intel Xeon).", "s-dftd3, D3 dispersion energies at several volumes (20 atoms): 1 s on 4 vCPUs (AMD EPYC).", "Together these used 7.4 vCPU-minutes."]}}